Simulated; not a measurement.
{"formula": "BaAu2SnSeS3", "space_group": "P1", "property": "band gap under pressure", "method": {"name": "r²SCAN+rVV10, from cells of slightly less and more volume with the shape and atoms relaxed, at 0 K", "program": "dft", "known_error": "In our tests of r²SCAN on nine mostly stiff crystals without moments, the gap's dE/d ln V was on average 1.0 eV from the measured one and its dE/dP 7 meV per GPa, though a soft crystal's error per GPa can be many times that."}, "notes": ["The slopes leave out spin–orbit coupling, which can change them."], "caution": "The crystal's structure or ground state is in some doubt; see the notes after the results.", "structure": {"cell": {"a": 6.552, "b": 6.53, "c": 6.57, "alpha": 119.42, "beta": 102.71, "gamma": 105.9}, "sites": [["Ba", "1a", 0, 0, 0], ["Au", "1a", 0.3228, 0.504, 0.8239], ["Au", "1a", 0.6934, 0.4989, 0.1655], ["Sn", "1a", 0.5023, 0.0072, 0.497], ["Se", "1a", 0.5038, 0.6004, 0.4594], ["S", "1a", 0.1531, 0.0456, 0.5383], ["S", "1a", 0.496, 0.9617, 0.1053], ["S", "1a", 0.8568, 0.3851, 0.8709]], "relaxed_in": "r²SCAN+rVV10", "starting_structure": "a calculated one from the Open Quantum Materials Database"}, "values": {"gap_slope_with_pressure_meV_per_GPa": -137, "gap_slope_with_log_volume_eV": 4.5, "least_direct_gap_slope_with_log_volume_eV": 4.48, "hydrostatic_bulk_modulus_GPa": 33.0}, "ground_state": {"method": "r²SCAN+rVV10", "program": "dft", "energy_above_hull_meV_per_atom": 32, "band_gap_eV": 0.97, "band_gap_with_spin_orbit_eV": 0.93, "magnetic_order": "none"}, "notes_on_the_results": {"notes": ["With 2% less and more volume (steps of 0.02 in ln V), and the shape and atoms relaxed, the pressure changes by +0.70 and −0.62 GPa, which is a bulk modulus of 33.0 GPa. Each 1% of volume changes a by 0.32%, b by 0.40% and c by 0.42%, and the angles too.", "The r²SCAN+rVV10 gap changes by −92 meV when squeezed and by +88 meV when stretched, so dE/d ln V is 4.50 eV and dE/dP is −136.6 meV per GPa.", "The least direct gap changes by −91 meV when squeezed and by +88 meV when stretched, so its dE/d ln V is 4.48 eV and its dE/dP is −135.8 meV per GPa.", "The remaining notes are on the crystal's structure and ground state.", "At its size, the gap in r²SCAN+rVV10 is typically 20 to 40% too narrow, by our tests, and can be under half the real one."]}, "run_times": {"this_property": ["r²SCAN+rVV10 relaxation in a fixed cell, 11 runs (8 atoms, 6×6×6 k-mesh): from 24 s (3 steps) to 49 s (5 steps) on 16 vCPUs (AMD EPYC), summing to 6.8 min.", "r²SCAN+rVV10 single point with band energies, 3 runs (8 atoms, bands at 106 k-points): from 16 s to 20 s (both of those: 5×5×5 k-mesh) on 16 vCPUs (AMD EPYC), summing to 55 s.", "Together these used 2.1 vCPU-hours."]}}